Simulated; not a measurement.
{"formula": "Sr4Bi2S", "space_group": "Cmce", "property": "effective masses", "method": {"name": "r²SCAN+rVV10 without spin–orbit coupling or phonons, as the bare bands' conductivity masses, averaged over each edge's carriers at 300 K", "program": "The DFT code and BoltzTraP2 26.3.1"}, "notes": ["A carrier's mass is the harmonic mean over directions.", "The distance to the next band is the least at one k-point, among the states within 0.1 eV of the edge.", "Spin–orbit coupling on its heavy atoms can change the masses markedly.", "The remaining notes are on the crystal's structure and ground state.", "The ground state's two gaps alone don't show whether spin–orbit coupling has inverted the bands.", "Without spin–orbit coupling, the gap in r²SCAN+rVV10 of a compound of Pb, Bi or Po can be far wider than the real one, as it is in PbTe and Bi₂Te₃.", "With spin–orbit coupling a gap in r²SCAN+rVV10 is usually too narrow, unless the bands are inverted, so it needn't be nearer the real one than the gap without."], "caution": "Some of these results are doubtful; see the notes after them.", "structure": {"cell": {"a": 7.555, "b": 16.947, "c": 8.195}, "sites": [["Sr", "8e", 0.25, 0.0196, 0.25], ["Sr", "8f", 0, 0.1776, 0.9238], ["Bi", "8f", 0, 0.1327, 0.5249], ["S", "4a", 0, 0, 0]], "relaxed_in": "r²SCAN+rVV10", "starting_structure": "a calculated one from the Alexandria database"}, "values": {"electron_mass_mₑ": 0.15, "electron_masses_by_direction_mₑ": {"along c": 0.13, "along b": 0.17, "along a": 0.17}, "electron_density_of_states_mass_mₑ": 0.14, "effective_density_of_conduction_states_at_300_K_per_cm3": 1.3e+18, "conduction_bottom_at": "Γ", "distance_to_the_next_conduction_band_eV": 0.49, "hole_mass_mₑ": 0.78, "hole_masses_by_direction_mₑ": {"along b": 0.4, "along a": 1.3, "along c": 1.8}, "hole_density_of_states_mass_mₑ": 0.94, "effective_density_of_valence_states_at_300_K_per_cm3": 2.3e+19, "valence_top_at": "Γ", "distance_to_the_next_valence_band_eV": 0.04}, "ground_state": {"method": "r²SCAN+rVV10", "program": "dft", "energy_above_hull_meV_per_atom": 58, "magnetic_order": "none"}, "notes_on_the_results": {"notes": ["Spin–orbit coupling may invert these bands, which would make these masses false."], "on_the_method": {"known_error": "Spin–orbit coupling takes much of this crystal's gap, so these masses can be far off, which our tests don't cover."}}, "run_times": {"this_property": ["r²SCAN+rVV10 single point with band energies, 6 runs (14 atoms, 48 k-points): from 11 s (bands at 27 k-points) to 30 s (bands at 320 k-points) on 16 vCPUs (AMD EPYC), summing to 2.2 min.", "BoltzTraP2, band interpolation and Boltzmann transport (14 atoms, 5 bands, 473 irreducible k-points): 16 s on 4 vCPUs (AMD EPYC).", "Together these used 36 vCPU-minutes."]}}